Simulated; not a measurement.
{"formula": "Sc4CoRu", "space_group": "I422", "property": "relaxed structure and formation energy", "method": {"name": "r²SCAN", "program": "dft", "known_error": "On magnetic metals in our tests, it missed measured formation enthalpies by 0.08 eV per atom and volumes by 2% on average. Its competing phases and elements may have used any of our builds. Put on one zero, their energies agreed within 0.13 meV per atom in nine of ten, but about one magnetic run in fifty ended in another state."}, "notes": ["A learned potential took the relaxation's first steps, and DFT finished it. No distortion of lower symmetry was looked for, except any that an order of spins or orbitals brings, so the crystal may be unstable against one.", "The hull is built from a list of measured and predicted phases of these elements, in the same method. Most of those were relaxed by a learned potential and then loosely by DFT, which in a few left the potential's cell as it was.", "In our tests the cohesive energies of 22 transition metals missed by 0.4 eV per atom on average, and a compound carries its elements' errors in proportion.", "The states at the Fermi level are averaged over about 0.1 eV.", "The formation energy is relative to hcp Sc (ferromagnetic in r²SCAN, unlike the real metal; the moments lower that metal by about 40 meV per Sc atom), ferromagnetic fcc Co (lower in r²SCAN than its usual form) and hcp Ru.", "Our list of phases has no other structure of this formula, so none was compared.", "r²SCAN puts the magnetic metals Cr, Fe and Co too low in energy beside many of their compounds, so one that has been made can seem unstable, most of all where that element is among its competing phases. In our tests, the formation energies of CoSb, Co₂P, Zr₂Co, HfCo₂, FeGe, FeSi and Cr₃Si lay about 0.1 to 0.2 eV per atom above measured ones, but those of Pt's alloys with Cr or Fe (CrPt₃, FePt, FePt₃ and Fe₃Pt) lay about as far below."], "caution": "Some of these results are doubtful; see the notes after them.", "values": {"formation_energy_eV_per_atom": -0.288, "energy_above_hull_meV_per_atom": 68, "cohesive_energy_eV_per_atom": 4.81, "band_gap_eV": 0.0, "states_at_fermi_level_per_eV_per_atom": 0.85, "unenhanced_sommerfeld_coefficient_mJ_per_K2_per_mol_of_atoms": 2.01, "density_g_per_cm3": 4.9, "volume_Å3_per_atom": 19.21, "magnetic_order": "antiferromagnetic", "kind_of_order_is_decided_in_this_method": true, "net_moment_μB_per_formula_unit": 0.0, "dimensions_of_bonding": 3, "is_polar": false, "nearest_neighbours_Å": {"Sc–Co": 2.73, "Sc–Ru": 2.73}, "neighbours": {"Sc": "2 Co at 2.73 Å, 2 Ru at 2.73 Å and 11 Sc at 3.15 to 3.67 Å", "Co": "8 Sc at 2.73 Å and 2 Ru at 2.89 Å", "Ru": "8 Sc at 2.73 Å and 2 Co at 2.89 Å"}, "lowest_mixture_of_other_formulas": [{"formula": "Sc11Ru4", "space_group": "Fm-3m", "share_of_atoms": 0.625, "formation_energy_eV_per_atom": -0.411, "structure_is_from": "the Materials Project"}, {"formula": "ScCo", "space_group": "Pm-3m", "share_of_atoms": 0.333, "formation_energy_eV_per_atom": -0.295, "structure_is_from": "the Materials Project"}, {"formula": "Sc", "share_of_atoms": 0.042}], "energy_above_that_mixture_meV_per_atom": 68}, "structure": {"cell": {"a": 6.317, "c": 5.777}, "sites": [["Sc", "8j", 0.1792, 0.6792, 0.25], ["Co", "2a", 0, 0, 0], ["Ru", "2b", 0, 0, 0.5]], "relaxed_in": "r²SCAN", "before_relaxation": {"source": "a calculated one, made by putting other elements into a structure from the Materials Project or the Crystallography Open Database and relaxing it with the learned potential PET-OMat", "space_group": "I422", "cell": {"a": 6.359, "c": 5.764}, "sites": [["Sc", "8j", 0.1769, 0.6769, 0.25], ["Co", "2a", 0, 0, 0], ["Ru", "2b", 0, 0, 0.5]]}}, "notes_on_the_results": {"notes": ["DFT often gives a metal weak moments that the real one lacks, so this one's may not be real."]}, "run_times": {"relaxation_and_ground_state": ["r²SCAN single point, 6 runs: from 6 s (6 atoms, 256 k-points, light settings) to 91 s (12 atoms, 128 k-points, spin-polarised, light settings) on 4 vCPUs (AMD EPYC), summing to 3.7 min.", "r²SCAN single point, 4 runs (spin-polarised): from 24 s (12 atoms, 128 k-points, light settings) to 88 s (24 atoms, 192 k-points) on 16 vCPUs (AMD EPYC), summing to 2.9 min.", "r²SCAN relaxation, 2 runs (6 atoms, 7×7×7 k-mesh, spin-polarised, 5 steps): 18 to 19 s each on 16 vCPUs (AMD EPYC).", "r²SCAN single point (24 atoms, 4×4×4 k-mesh, spin-polarised, light settings): 88 s on 16 vCPUs (AMD EPYC).", "r²SCAN single point with band energies (24 atoms, 192 k-points, bands at 78 k-points, spin-polarised): 2.5 min on 16 vCPUs (AMD EPYC).", "Together these used 2.3 vCPU-hours."]}}